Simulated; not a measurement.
{"formula": "CaScPt2Al", "space_group": "I-4m2", "property": "electric field gradients and quadrupole couplings", "method": {"name": "r²SCAN", "program": "dft", "known_error": "These runs use's own PAW data, which differ from the ground state's."}, "notes": ["The gradients are for atoms at rest. Vzz is the tensor's principal value of largest size. A coupling is the size of eQVzz/h, for the isotope's tabulated quadrupole moment Q (Stone, IAEA, INDC(NDS)-0833, 2021).", "Spin–orbit coupling is left out, which can move the gradients at and beside Pt. In our tests it moved some heavy elements' by next to nothing, and Bi's in Bi₂Se₃ by over half.", "We haven't compared a gradient at Pt with measurement, so the known error doesn't cover it."], "caution": "Some of these results are doubtful; see the notes after them.", "structure": {"cell": {"a": 4.19, "c": 11.628}, "sites": [["Ca", "2a", 0, 0, 0], ["Sc", "2c", 0, 0.5, 0.25], ["Pt", "4e", 0, 0, 0.3856], ["Al", "2d", 0, 0.5, 0.75]], "relaxed_in": "r²SCAN", "starting_structure": "a calculated one from the Alexandria database"}, "values": {"sites": {"Ca": {"Vzz_1e21_V_per_m2": 2.89, "asymmetry": 0.0, "isotope": "43Ca", "quadrupole_coupling_size_MHz": 2.85, "highest_NQR_line_MHz": 0.61}, "Sc": {"Vzz_1e21_V_per_m2": 2.64, "asymmetry": 0.0, "isotope": "45Sc", "quadrupole_coupling_size_MHz": 14.0, "highest_NQR_line_MHz": 3.01}, "Pt": {"Vzz_1e21_V_per_m2": -30.0, "asymmetry": 0.98}, "Al": {"Vzz_1e21_V_per_m2": 0.84, "asymmetry": 0.0, "isotope": "27Al", "quadrupole_coupling_size_MHz": 2.99, "highest_NQR_line_MHz": 0.896}}}, "ground_state": {"method": "r²SCAN", "program": "dft", "energy_above_hull_meV_per_atom": 67, "magnetic_order": "none"}, "notes_on_the_results": {"notes": ["By Löwdin's projections in the DFT code, Pt's d orbitals hold 9.04 electrons, and dxy + dx²−y² − (dxz + dyz)/2 − dz² is +0.09, with z along the axis of Vzz. These counts move charge from anions to cations, so they compare only between sites with like neighbours, and to about 0.03 electron. A positive imbalance makes Vzz more positive, but uneven p orbitals, which aren't counted, often outweigh it.", "The gradient at Pt is what is left of large parts that cancel.", "At Ca, Sc and Al, a coarser mesh of k-points may change the gradient by up to a quarter, or by 0.04 × 10²¹ V/m² where it is small.", "Where the asymmetry is near 1, Vzz's sign and axis say little."]}, "run_times": {"this_property": ["r²SCAN single point with electric field gradients (5 atoms, 4,000 k-points): 81 s on 4 vCPUs (Intel Xeon).", "r²SCAN single point with electric field gradients on a coarser k-mesh as a check (5 atoms, 1,944 k-points): 74 s on 4 vCPUs (Intel Xeon).", "r²SCAN single point (5 atoms, 864 k-points): 16 s on 4 vCPUs (AMD EPYC).", "Together these used 11 vCPU-minutes."]}}